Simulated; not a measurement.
{"formula": "Au2ZnSn", "space_group": "P2_1/m", "property": "Mössbauer parameters", "of": {"nucleus": "197Au"}, "method": {"name": "r²SCAN", "program": "our DFT code", "known_error": "Those of linear gold(I) were 11 to 38% too small, and those of square-planar gold(III) up to 1.9 mm/s off, most of all where the measured one is near zero."}, "notes": ["Spin–orbit coupling is left out, which can move the gradients at and beside Au and Sn. In our tests it moved some heavy elements' by next to nothing, and Bi's in Bi₂Se₃ by over half.", "The line was fitted to shifts from −1.47 to +2.45 mm/s, so one outside that range may be further off."], "structure": {"cell": {"a": 5.53, "b": 3.86, "c": 7.564, "beta": 107.68}, "sites": [["Au", "2e", 0.0673, 0.25, 0.3722], ["Au", "2e", 0.6636, 0.25, 0.7981], ["Zn", "2e", 0.6134, 0.25, 0.4199], ["Sn", "2e", 0.2198, 0.25, 0.8962]], "relaxed_in": "r²SCAN", "starting_structure": "a calculated one from the Alexandria database"}, "values": {"sites": {"Au1": {"isomer_shift_mm_per_s": null, "quadrupole_splitting_mm_per_s": -0.98, "Vzz_1e21_V_per_m2": -8.91, "asymmetry": 0.51, "Vzz_axis": "towards a neighbouring Zn"}, "Au2": {"isomer_shift_mm_per_s": null, "quadrupole_splitting_mm_per_s": -0.98, "Vzz_1e21_V_per_m2": -9.28, "asymmetry": 0.01, "Vzz_axis": "at 86° to its shortest bond (to Zn)"}}}, "ground_state": {"method": "r²SCAN", "program": "our DFT code", "energy_above_hull_meV_per_atom": 60, "magnetic_order": "none"}, "repeats": [{"of": "a Mössbauer calculation", "report": ["Where the record gives no value, any figure that this repeat has for it isn't a value either.", "Mössbauer parameters of ¹⁹⁷Au, by VASP in r²SCAN, for the crystal at rest and without moments. Every atom is held where it was in our DFT code's calculation of the quadrupole splitting.", "Au1: quadrupole splitting −1.12 mm/s, from Vzz = −10.0 towards a neighbouring Zn and η = 0.56.", "Au2: quadrupole splitting −1.10 mm/s, from Vzz = −10.3 at 86° to its shortest bond (to Zn) and η = 0.15.", "The isomer shift isn't repeated, since VASP gives no density at a nucleus.", "Vzz is in 10²¹ V/m², and the splitting is for Q = +547 mb.", "Spin–orbit coupling is left out, which can move the gradients at and beside Au and Sn.", "The number of sites follows from the structure, which the repeat holds, so it isn't checked.", "In our repeats of about 150 crystals, VASP's gradients of over 10²¹ V/m² at Os to Hg differed in size from those of our DFT code by a median 19%, and were the larger four times in five."]}], "notes_on_the_results": {"notes": ["The parameters are for atoms at rest. Velocities are for the γ ray of 77.3 keV. The splitting has the sign of eQVzz, for the ground level's tabulated quadrupole moment Q of +547 mb (Stone, IAEA, INDC(NDS)-0833, 2021). A site's number counts its element's sites in the structure's order.", "At Au1 the isomer shift comes out as +2.72 mm/s.", "At Au2 the isomer shift comes out as +3.46 mm/s.", "By Löwdin's projections in our DFT code, Au1's d orbitals hold 9.74 electrons, and dxy + dx²−y² − (dxz + dyz)/2 − dz² is −0.01, with z along the axis of Vzz; Au2's d orbitals hold 9.69 electrons, and dxy + dx²−y² − (dxz + dyz)/2 − dz² is +0.03, with z along the axis of Vzz. These counts move charge from anions to cations, so they compare only between sites with like neighbours, and to about 0.03 electron. A positive imbalance makes Vzz more positive, but uneven p orbitals, which aren't counted, often outweigh it.", "The isomer shift is against a source in Pt, from the density at the nucleus by a straight line that is fitted to the measured shifts of 12 sites. It misses those by nearly a fifth of their range, so the shift isn't given as a value."]}, "run_times": {"this_property": ["Our DFT code, r²SCAN single point with electric field gradients (8 atoms, 2,574 k-points): 63 s on 16 vCPUs (Intel Xeon).", "Our DFT code, r²SCAN single point with electric field gradients on a coarser k-mesh as a check (8 atoms, 1,188 k-points): 2.5 min on 4 vCPUs (Intel Xeon).", "Our DFT code, r²SCAN single point (8 atoms, 560 k-points): 16 s on 16 vCPUs (AMD EPYC).", "Together these used 31 vCPU-minutes."]}}